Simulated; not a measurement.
{"formula": "Y3Ni2Ir7", "space_group": "R-3m", "property": "Mössbauer parameters", "of": {"nucleus": "193Ir"}, "method": {"name": "r²SCAN", "program": "dft", "known_error": "These runs use's own PAW data, which differ from the ground state's."}, "notes": ["Spin–orbit coupling is left out, which can move the gradients at and beside Ir. In our tests it moved some heavy elements' by next to nothing, and Bi's in Bi₂Se₃ by over half."], "structure": {"cell": {"a": 5.253, "c": 25.214}, "sites": [["Y", "3a", 0, 0, 0], ["Y", "6c", 0, 0, 0.14], ["Ni", "6c", 0, 0, 0.3334], ["Ir", "3b", 0, 0, 0.5], ["Ir", "18h", 0.1657, 0.8343, 0.2539]], "relaxed_in": "r²SCAN", "starting_structure": "a calculated one from the Alexandria database"}, "values": {"sites": {"Ir1": {"isomer_shift_mm_per_s": 0.99, "quadrupole_splitting_mm_per_s": -2.63, "Vzz_1e21_V_per_m2": -17.1, "asymmetry": 0, "Vzz_axis": "along c"}, "Ir2": {"isomer_shift_mm_per_s": 1.23, "quadrupole_splitting_mm_per_s": -3.12, "Vzz_1e21_V_per_m2": -20.1, "asymmetry": 0.16, "Vzz_axis": "at 38° to its shortest bond (to Ni)"}}, "mean_isomer_shift_mm_per_s": 1.2}, "ground_state": {"method": "r²SCAN", "program": "dft", "energy_above_hull_meV_per_atom": 0, "magnetic_order": "none"}, "notes_on_the_results": {"notes": ["The parameters are for atoms at rest. Velocities are for the γ ray of 73 keV. The splitting has the sign of eQVzz, for the ground level's tabulated quadrupole moment Q of +751 mb (Stone, IAEA, INDC(NDS)-0833, 2021). A site's number counts its element's sites in the structure's order.", "By Löwdin's projections in the DFT code, Ir1's d orbitals hold 7.98 electrons, and dxy + dx²−y² − (dxz + dyz)/2 − dz² is +0.28, with z along the axis of Vzz; Ir2's d orbitals hold 7.99 electrons, and dxy + dx²−y² − (dxz + dyz)/2 − dz² is +0.25, with z along the axis of Vzz. These counts move charge from anions to cations, so they compare only between sites with like neighbours, and to about 0.03 electron. A positive imbalance makes Vzz more positive, but uneven p orbitals, which aren't counted, often outweigh it.", "The isomer shift is against Ir metal, from the density at the nucleus by a straight line that is fitted to the measured shifts of 7 sites. So few sites make the known error itself unsure, and five of them are complex ions, which we calculated in salts of our own choice."]}, "run_times": {"this_property": ["r²SCAN single point with electric field gradients (12 atoms, 864 k-points): 71 s on 4 vCPUs (Intel Xeon).", "r²SCAN single point with electric field gradients on a coarser k-mesh as a check (12 atoms, 500 k-points): 26 s on 4 vCPUs (Intel Xeon).", "r²SCAN single point (12 atoms, 500 k-points): 31 s on 4 vCPUs (AMD EPYC).", "Together these used 8.5 vCPU-minutes."]}}